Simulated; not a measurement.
{"material": "amorphous SiO₂/largely crystalline HfO₂ with an oxide layer of Hg, at 10.9×10¹⁴ cations/cm²", "family": "thinner and thicker dipole layers between amorphous silica and largely crystalline hafnia", "design": {"dopant": "Hg", "codopant": null, "share": 50, "cations": 12}, "added_cations_1e14_per_cm2": {"Hg": 10.88}, "method": "Learned potentials made this structure. NEP89 quenched the two films, and PET-MAD relaxed them, and then, with every mass set to 25 u, melted the middle of the stack at 5000 K, held it at 3200 K for 4.5 ps, cooled it to 1400 K in 9 ps and then to 100 K, and relaxed it. r²SCAN at 500 eV (PAW, Γ point, dipole correction) then relaxed it for up to 12 steps, towards 0.12 eV/Å. Atoms tagged 0 stayed where the potentials put them, and those tagged 2 moved as one body. The undoped stacks' and crystalline oxides' values were calculated beforehand in the DFT code, with the same PAW files. A threshold shift is the vacuum step of a blank, which is the same stack with a layer of HfO₂, less this stack's. The blank's layer has as many cations as this one. What HSE06 adds to the blank is taken from a blank with eight. No cell was tested for whether bonds still join the silica to the hafnia.", "check_against_measurements": "At this dose the method failed its check. With La, Al and Y, mean shifts from the blank were 0.37 V off, where predicting no shift gives 0.29, though the three came out in the measured order. From the stack with no layer, which wasn't the check's zero, they were 0.20 V off. The measured values were interpolated or scaled from other doses, and the other elements and quantities are unchecked at this one. No measured shift was compared for Hg.", "limits": "There is no silicon channel, gate metal or fixed charge, and the layer was put at the interface by hand. The potentials have no explicit long-range electrostatics. PET-MAD's energies favour large dipoles more than r²SCAN's do, so it probably exaggerates differences between layers. The slab's free faces can set its gap. The melt's height is fixed by an assumed volume for each oxide, which the added thickness mostly repeats.", "note": "This is one small glass. Its step scatters from glass to glass by 0.6 to 1.2 V, depending on the layer, so only the mean of many is a prediction. A state's shares are as the DFT code divides it among the atoms, and another division would give other shares.", "zero_of_the_shifts": "The blank only adds HfO₂ to HfO₂, which should shift nothing, yet its vacuum step lies 0.41 ± 0.05 V from that of the stack with no layer, for an unknown cause. So the zero of these shifts is unsure by about that much, and those from the blank were mostly more negative than the measured ones.", "r2SCAN": {"vacuum_step_hafnia_less_silica_eV": -0.755, "slab_gap_eV": 0.865, "highest_filled_state_shares": {"O": 0.91, "Si": 0.0, "Hf": 0.02, "Hg": 0.07}, "lowest_empty_state_shares": {"O": 0.46, "Si": 0.0, "Hf": 0.03, "Hg": 0.51}, "threshold_shift_V": -0.972, "largest_force_left_eV_per_angstrom": 0.923, "dopants": {"Hg": {"effective_coordination_number": 2.3, "oxygen_bond_angstrom": 2.106, "share_of_its_oxygens_on_Si": 0.19, "share_of_its_oxygens_on_Hf": 0.67}}, "Si_O_Si_bridges": 46, "oxygens_on_one_Si": 4, "O_O_bonds": 1}, "structure_from_the_learned_potentials": {"cell_angstrom": [10.5, 10.5, 30.0], "elements": "O O O Si O Si Si Si Si O O O Si O O Si O O Si O Si O O Si O Si O Si O Si O O O O O Si O O Si O Si O O O O O O Si O O O O O O O Si O Si Si Si Si O Si O O O O O Si O O O O Hf O Hf Hf O O O O O O O O O Hf Hf O O O Hf O Hf O O O O Hf O Hf O O O Hf O Hf Hf O O O O Hf Hf Hf O Hf Hf O Hf O O O Hf Hf Hf O O O Hf O Hf O O O O O O O O Hf O O O O O Hg Hg O O O Hg Hg Hg Hg O Hg O O Hg O Hg Hg O Hg Hg O O", "tags": "101001111001011111000011000010001111110101010010000100011110101101010100221221221222211121211122222122112111212212211112111122121221112121111222111111111111111111111111", "positions_angstrom": [[3.021, 5.617, 9.97], [8.64, 5.703, 7.438], [2.123, 9.775, 9.058], [5.654, 4.928, 6.628], [6.681, 10.021, 8.738], [5.341, 0.325, 8.5], [0.737, 4.032, 11.881], [3.106, 6.953, 10.932], [1.766, 4.929, 9.173], [6.353, 4.644, 8.075], [8.553, 8.902, 7.32], [0.7, 2.426, 12.159], [1.719, 0.686, 8.419], [4.439, 6.89, 18.872], [8.175, 4.928, 17.269], [9.326, 10.16, 11.287], [4.414, 9.652, 7.838], [0.382, 10.479, 11.629], [2.967, 1.622, 5.85], [2.766, 3.223, 5.539], [8.082, 9.222, 8.817], [2.188, 3.916, 7.908], [7.76, 7.88, 9.716], [1.376, 1.233, 11.309], [8.873, 7.211, 5.291], [7.969, 4.474, 8.285], [9.904, 9.843, 5.279], [2.728, 4.519, 6.493], [9.737, 4.571, 12.19], [0.227, 0.651, 5.82], [0.451, 7.987, 6.66], [4.494, 1.259, 5.357], [4.167, 2.791, 18.914], [9.175, 10.067, 9.664], [8.405, 4.43, 9.813], [3.336, 8.784, 8.676], [1.37, 1.572, 9.718], [6.443, 8.248, 12.08], [8.563, 2.838, 5.897], [2.926, 1.171, 11.812], [8.208, 5.837, 5.867], [4.673, 0.689, 9.935], [2.876, 1.287, 7.444], [5.652, 1.426, 12.212], [8.455, 3.114, 7.511], [5.592, 3.574, 5.763], [1.864, 4.71, 12.793], [9.53, 8.482, 6.106], [0.432, 0.506, 7.436], [6.58, 5.996, 5.82], [1.726, 0.815, 5.158], [1.629, 7.392, 11.396], [4.114, 5.325, 6.754], [0.811, 6.047, 8.447], [7.326, 1.817, 5.482], [7.746, 7.687, 11.336], [4.325, 9.644, 12.258], [4.432, 0.587, 11.545], [4.973, 8.231, 12.738], [1.43, 6.865, 7.195], [7.21, 1.833, 12.524], [1.761, 5.754, 6.044], [8.315, 4.604, 11.421], [0.9, 4.174, 10.276], [8.563, 4.352, 5.211], [4.121, 6.933, 12.222], [5.712, 1.647, 7.595], [3.879, 8.093, 10.018], [5.797, 2.002, 6.024], [7.797, 6.116, 11.707], [2.737, 7.598, 7.825], [9.898, 2.016, 5.516], [8.322, 3.064, 23.029], [9.795, 10.062, 24.413], [7.025, 10.017, 19.206], [9.797, 3.063, 24.413], [1.958, 8.312, 23.31], [7.394, 1.476, 17.316], [0.591, 4.811, 24.781], [3.071, 6.562, 23.026], [9.589, 1.329, 21.011], [5.792, 6.564, 22.832], [8.65, 1.314, 24.842], [3.399, 4.813, 24.84], [8.32, 6.566, 23.03], [1.532, 2.975, 19.164], [5.399, 3.09, 20.723], [3.043, 8.298, 19.437], [0.59, 8.313, 24.784], [0.363, 3.408, 15.336], [5.791, 10.063, 22.832], [5.584, 10.042, 20.71], [7.246, 6.65, 19.261], [0.593, 6.49, 20.729], [0.544, 3.062, 22.825], [5.839, 1.312, 24.789], [3.073, 3.063, 23.025], [8.65, 8.315, 24.842], [4.545, 3.062, 24.416], [9.349, 5.509, 17.881], [7.208, 1.314, 23.317], [3.398, 1.314, 24.839], [4.432, 8.305, 20.959], [2.33, 8.626, 17.22], [7.21, 4.814, 23.316], [9.714, 8.261, 20.522], [5.669, 6.623, 20.679], [0.158, 10.131, 20.755], [0.542, 10.062, 22.827], [7.003, 4.865, 21.199], [0.542, 6.563, 22.827], [8.651, 4.815, 24.841], [8.279, 8.41, 19.049], [7.206, 8.314, 23.319], [1.96, 4.811, 23.31], [1.652, 1.337, 21.136], [0.65, 9.98, 17.428], [2.901, 1.261, 19.431], [6.819, 3.141, 19.306], [4.542, 10.062, 24.417], [1.79, 8.17, 21.179], [4.379, 1.291, 20.943], [9.626, 0.036, 18.848], [8.141, 4.723, 19.404], [1.959, 1.313, 23.31], [9.796, 6.563, 24.413], [9.348, 3.016, 19.163], [5.84, 4.812, 24.786], [1.596, 9.923, 19.388], [4.543, 6.561, 24.416], [5.794, 3.062, 22.832], [8.104, 1.401, 19.394], [9.693, 5.018, 20.67], [6.955, 8.359, 21.183], [3.398, 8.313, 24.838], [1.641, 6.594, 18.97], [0.59, 1.314, 24.781], [6.916, 1.287, 21.128], [4.528, 4.895, 20.77], [1.617, 4.794, 21.245], [0.264, 3.119, 20.717], [3.07, 10.063, 23.026], [8.319, 10.064, 23.029], [5.838, 8.313, 24.791], [8.957, 8.67, 11.893], [7.425, 1.755, 14.123], [8.83, 8.899, 15.641], [3.532, 4.864, 18.607], [9.89, 8.299, 17.797], [2.086, 0.973, 17.454], [4.162, 10.044, 19.104], [5.807, 10.398, 16.791], [3.731, 1.544, 15.863], [2.685, 3.345, 14.225], [6.255, 3.115, 16.84], [5.104, 4.786, 16.552], [0.889, 7.219, 13.261], [8.278, 0.807, 11.795], [5.091, 8.182, 14.355], [0.806, 3.203, 17.275], [10.469, 7.159, 15.03], [6.206, 6.518, 16.709], [0.762, 6.589, 16.905], [7.415, 3.374, 11.977], [3.701, 8.533, 15.767], [9.186, 2.424, 14.858], [7.168, 8.354, 16.938], [10.325, 10.421, 15.694]]}, "structure_after_r2SCAN": {"cell_angstrom": [10.5, 10.5, 30.0], "elements": "O O O Si O Si Si Si Si O O O Si O O Si O O Si O Si O O Si O Si O Si O Si O O O O O Si O O Si O Si O O O O O O Si O O O O O O O Si O Si Si Si Si O Si O O O O O Si O O O O Hf O Hf Hf O O O O O O O O O Hf Hf O O O Hf O Hf O O O O Hf O Hf O O O Hf O Hf Hf O O O O Hf Hf Hf O Hf Hf O Hf O O O Hf Hf Hf O O O Hf O Hf O O O O O O O O Hf O O O O O Hg Hg O O O Hg Hg Hg Hg O Hg O O Hg O Hg Hg O Hg Hg O O", "tags": "101001111001011111000011000010001111110101010010000100011110101101010100221221221222211121211122222122112111212212211112111122121221112121111222111111111111111111111111", "positions_angstrom": [[3.031, 5.597, 9.947], [8.64, 5.703, 7.438], [2.16, 9.784, 9.06], [5.654, 4.928, 6.628], [6.681, 10.021, 8.738], [5.345, 0.325, 8.482], [0.718, 4.076, 11.831], [3.145, 6.965, 10.852], [1.762, 4.925, 9.155], [6.353, 4.644, 8.075], [8.553, 8.902, 7.32], [0.776, 2.486, 12.176], [1.719, 0.686, 8.419], [4.545, 6.71, 18.606], [8.332, 4.83, 17.077], [9.323, 10.191, 11.267], [4.425, 9.663, 7.798], [0.367, 10.532, 11.643], [2.967, 1.622, 5.85], [2.766, 3.223, 5.539], [8.082, 9.222, 8.817], [2.188, 3.916, 7.908], [7.815, 7.855, 9.679], [1.386, 1.265, 11.312], [8.873, 7.211, 5.291], [7.969, 4.474, 8.285], [9.904, 9.843, 5.279], [2.728, 4.519, 6.493], [9.712, 4.546, 12.186], [0.227, 0.651, 5.82], [0.451, 7.987, 6.66], [4.494, 1.259, 5.357], [4.373, 2.677, 18.612], [9.175, 10.081, 9.651], [8.409, 4.445, 9.811], [3.362, 8.789, 8.645], [1.367, 1.575, 9.718], [6.444, 8.284, 11.934], [8.563, 2.838, 5.897], [2.937, 1.189, 11.804], [8.208, 5.837, 5.867], [4.674, 0.709, 9.91], [2.876, 1.287, 7.444], [5.652, 1.412, 12.214], [8.455, 3.114, 7.511], [5.592, 3.574, 5.763], [1.847, 4.903, 12.621], [9.53, 8.482, 6.106], [0.432, 0.506, 7.436], [6.58, 5.996, 5.82], [1.726, 0.815, 5.158], [1.681, 7.499, 11.247], [4.114, 5.325, 6.754], [0.811, 6.047, 8.447], [7.326, 1.817, 5.482], [7.782, 7.697, 11.294], [4.301, 9.636, 12.18], [4.431, 0.599, 11.512], [5.0, 8.24, 12.62], [1.43, 6.865, 7.195], [7.204, 1.853, 12.483], [1.761, 5.754, 6.044], [8.296, 4.617, 11.412], [0.859, 4.174, 10.229], [8.563, 4.352, 5.211], [4.131, 6.928, 12.171], [5.712, 1.647, 7.595], [3.971, 8.071, 9.946], [5.797, 2.002, 6.024], [7.812, 6.138, 11.713], [2.737, 7.598, 7.825], [9.898, 2.016, 5.516], [8.529, 2.95, 22.792], [10.003, 9.949, 24.177], [7.39, 9.913, 19.03], [10.005, 2.949, 24.177], [2.166, 8.199, 23.074], [7.519, 1.32, 16.99], [0.799, 4.697, 24.544], [3.279, 6.449, 22.789], [9.779, 1.25, 20.827], [6.0, 6.451, 22.595], [8.858, 1.2, 24.605], [3.606, 4.699, 24.603], [8.527, 6.452, 22.793], [1.718, 2.792, 18.906], [5.632, 2.96, 20.492], [3.174, 8.135, 19.175], [0.798, 8.2, 24.547], [0.5, 3.391, 15.157], [5.999, 9.95, 22.596], [5.853, 9.893, 20.503], [7.307, 6.493, 19.042], [0.764, 6.392, 20.513], [0.752, 2.948, 22.589], [6.047, 1.199, 24.552], [3.281, 2.95, 22.788], [8.858, 8.202, 24.606], [4.753, 2.948, 24.179], [9.399, 5.63, 17.693], [7.416, 1.201, 23.081], [3.605, 1.2, 24.602], [4.633, 8.213, 20.641], [2.458, 8.48, 17.03], [7.418, 4.7, 23.079], [9.922, 8.196, 20.281], [5.795, 6.455, 20.469], [0.405, 10.074, 20.522], [0.75, 9.948, 22.59], [7.178, 4.712, 20.951], [0.75, 6.45, 22.59], [8.859, 4.702, 24.604], [8.434, 8.172, 18.89], [7.414, 8.201, 23.082], [2.168, 4.698, 23.074], [1.862, 1.236, 20.887], [0.802, 9.88, 17.208], [3.109, 1.16, 19.179], [7.038, 2.975, 19.043], [4.75, 9.949, 24.18], [1.996, 8.061, 20.931], [4.599, 1.118, 20.616], [10.021, 0.163, 18.605], [8.312, 4.611, 19.179], [2.167, 1.2, 23.073], [10.003, 6.45, 24.176], [9.574, 2.958, 18.924], [6.047, 4.699, 24.549], [1.877, 9.842, 19.146], [4.75, 6.448, 24.179], [6.002, 2.949, 22.595], [8.387, 1.324, 19.24], [9.87, 4.935, 20.43], [7.168, 8.23, 20.929], [3.605, 8.199, 24.601], [1.753, 6.541, 18.75], [0.798, 1.2, 24.544], [7.125, 1.178, 20.906], [4.715, 4.732, 20.522], [1.804, 4.681, 20.984], [0.494, 3.06, 20.501], [3.278, 9.95, 22.789], [8.527, 9.95, 22.792], [6.046, 8.199, 24.554], [8.963, 8.7, 11.878], [7.486, 1.8, 14.071], [8.838, 9.131, 15.561], [3.873, 4.717, 18.239], [10.033, 8.307, 17.616], [2.459, 0.774, 17.163], [4.481, 9.878, 18.697], [5.95, 10.425, 17.121], [3.436, 1.955, 15.623], [3.056, 3.767, 13.895], [6.475, 3.033, 16.471], [5.389, 4.7, 16.059], [0.96, 7.393, 13.119], [8.269, 0.839, 11.748], [5.204, 8.234, 14.229], [0.912, 3.186, 17.09], [10.627, 7.356, 14.906], [6.421, 6.439, 16.347], [0.842, 6.488, 16.693], [7.365, 3.397, 11.938], [3.789, 8.385, 15.591], [9.296, 2.456, 14.704], [7.285, 8.272, 16.734], [10.454, 10.455, 15.512]]}, "run_times": ["melt and quench of 2 cells with the learned potential PET-MAD, 64 runs (168 atoms): 2,185 to 7,542 s each on 4 vCPUs (AMD EPYC, Intel Xeon).", "r²SCAN relaxation, 117 runs (168 atoms): 182 to 1,627 s each on 16 vCPUs (AMD EPYC, Intel Xeon).", "HSE06 single point, 3 runs (168 atoms): 560 to 1,955 s each on 16 vCPUs (AMD EPYC, Intel Xeon)."]}